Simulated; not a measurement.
{"formula": "HfTi2O6", "space_group": "C2/m", "property": "band gap under pressure", "method": {"name": "r²SCAN, from cells of slightly less and more volume with the shape and atoms relaxed, at 0 K", "program": "dft", "known_error": "In our tests of r²SCAN on nine mostly stiff crystals without moments, the gap's dE/d ln V was on average 1.0 eV from the measured one and its dE/dP 7 meV per GPa, though a soft crystal's error per GPa can be many times that."}, "notes": ["The slopes leave out spin–orbit coupling, which can change them.", "The remaining notes are on the crystal's structure and ground state.", "In a wide-gap oxide of Ti, V, Nb, Ta, Mo or W, the gap in r²SCAN is typically 0 to 15% below the measured edge of absorption, by our tests."], "caution": "Some of these results are doubtful; see the notes after them.", "structure": {"cell": {"a": 9.82, "b": 3.623, "c": 6.628, "beta": 118.74}, "sites": [["Hf", "2a", 0, 0, 0], ["Ti", "4i", 0.1775, 0, 0.6224], ["O", "4i", 0.0216, 0, 0.704], ["O", "4i", 0.2775, 0, 0.3984], ["O", "4i", 0.3585, 0, 0.9076]], "relaxed_in": "r²SCAN", "starting_structure": "a calculated one from the Alexandria database"}, "values": {"gap_slope_with_pressure_meV_per_GPa": null, "gap_slope_with_log_volume_eV": null, "least_direct_gap_slope_with_log_volume_eV": -0.74, "hydrostatic_bulk_modulus_GPa": 164}, "ground_state": {"method": "r²SCAN", "program": "dft", "energy_above_hull_meV_per_atom": 62, "band_gap_eV": 3.46, "band_gap_with_spin_orbit_eV": 3.45, "magnetic_order": "none"}, "notes_on_the_results": {"notes": ["With 2% less and more volume (steps of 0.02 in ln V), and the shape and atoms relaxed, the pressure changes by +3.33 and −3.25 GPa, which is a bulk modulus of 164 GPa. Each 1% of volume changes a by 0.23%, b by 0.16% and c by 0.35%, and the angles too.", "The r²SCAN gap changes by −53 meV when squeezed and by +38 meV when stretched. Those make no single slope. The squeezed side alone gives a dE/d ln V of 2.64 eV and the stretched side 1.92, and neither counts as a result.", "The least direct gap changes by +12 meV when squeezed and by −17 meV when stretched, so its dE/d ln V is −0.74 eV and its dE/dP is 4.5 meV per GPa.", "A slope of under 1 eV in the volume is within the method's error, so even its sign is unsure."]}, "run_times": {"this_property": ["r²SCAN relaxation in a fixed cell, 7 runs (9 atoms, 400 k-points): from 9 s (2 steps) to 19 s (5 steps) on 16 vCPUs (AMD EPYC), summing to 1.7 min.", "r²SCAN single point with band energies, 3 runs (9 atoms, 108 k-points, bands at 77 k-points): 9 to 10 s each on 4 vCPUs (AMD EPYC), summing to 28 s.", "Together these used 30 vCPU-minutes."]}}